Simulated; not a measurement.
{"formula": "LaAg4Au", "space_group": "F-43m", "property": "relaxed structure and formation energy", "method": {"name": "r²SCAN", "program": "dft", "known_error": "On alloys and other crystals with few anions or none in our tests, it missed measured formation enthalpies by 0.05 eV per atom and volumes by 1.5% on average. Its competing phases and elements may have used any of our builds. Put on one zero, their energies agreed within 0.13 meV per atom in nine of ten, but about one magnetic run in fifty ended in another state."}, "notes": ["A learned potential took the relaxation's first steps, and DFT finished it. No distortion of lower symmetry was looked for, except any that an order of spins or orbitals brings, so the crystal may be unstable against one.", "The values with spin–orbit coupling rest on a further run, with no atom moved. All the others leave it out.", "The hull is built from a list of measured and predicted phases of these elements, in the same method. Most of those were relaxed by a learned potential and then loosely by DFT, which in a few left the potential's cell as it was.", "In our tests the cohesive energies of 22 transition metals missed by 0.4 eV per atom on average, and a compound carries its elements' errors in proportion.", "The states at the Fermi level are averaged over about 0.1 eV.", "The formation energy is relative to double hcp La, fcc Ag and fcc Au.", "Our list of phases has no other structure of this formula, so none was compared."], "values": {"formation_energy_eV_per_atom": -0.276, "energy_above_hull_meV_per_atom": 44, "cohesive_energy_eV_per_atom": 3.41, "band_gap_eV": 0.0, "states_at_fermi_level_per_eV_per_atom": 0.42, "unenhanced_sommerfeld_coefficient_mJ_per_K2_per_mol_of_atoms": 1.0, "density_g_per_cm3": 10.51, "volume_Å3_per_atom": 20.21, "magnetic_order": "none", "formation_energy_with_spin_orbit_eV_per_atom": -0.276, "band_gap_with_spin_orbit_eV": 0.0, "states_at_fermi_level_with_spin_orbit_per_eV_per_atom": 0.37, "dimensions_of_bonding": 3, "is_polar": false, "nearest_neighbours_Å": {"Ag–Ag": 2.76, "Ag–Au": 3.26, "La–Ag": 3.26}, "neighbours": {"La": "12 Ag at 3.26 Å and 4 Au at 3.40 Å", "Ag": "6 Ag (3 at 2.76 and 3 at 2.80 Å), 3 Au at 3.26 Å and 3 La at 3.26 Å [icosahedron]", "Au": "12 Ag at 3.26 Å and 4 La at 3.40 Å"}, "lowest_mixture_of_other_formulas": [{"formula": "Ag", "share_of_atoms": 0.391}, {"formula": "La14Ag51", "space_group": "P-6", "share_of_atoms": 0.309, "formation_energy_eV_per_atom": -0.253, "structure_is_from": "the Materials Project"}, {"formula": "La3AgAu5", "space_group": "Cmcm", "share_of_atoms": 0.3, "formation_energy_eV_per_atom": -0.803, "structure_is_by_analogy": true}], "energy_above_that_mixture_meV_per_atom": 44}, "structure": {"cell": {"a": 7.858}, "sites": [["La", "4a", 0, 0, 0], ["Ag", "16e", 0.6241, 0.6241, 0.6241], ["Au", "4c", 0.25, 0.25, 0.25]], "relaxed_in": "r²SCAN", "before_relaxation": {"source": "a calculated one from the Alexandria database", "space_group": "F-43m", "cell": {"a": 7.928}, "sites": [["La", "4a", 0, 0, 0], ["Ag", "16e", 0.6243, 0.6243, 0.6243], ["Au", "4c", 0.25, 0.25, 0.25]]}}, "notes_on_the_results": {"notes": ["No lower state came from starting with parallel or opposed spins. The first, coarse run had moments, which died in the relaxation."]}, "run_times": {"relaxation_and_ground_state": ["The learned potential PET-MAD, first guess at the structure, which DFT may not use (6 atoms): 13 s on 4 vCPUs (AMD EPYC).", "r²SCAN single point, 9 runs: from 7 s (6 atoms, 7×7×7 k-mesh, light settings) to 43 s (12 atoms, 216 k-points, spin-polarised, light settings) on 4 vCPUs, summing to 1.9 min.", "r²SCAN single point (12 atoms, 256 k-points, spin-polarised, light settings): 14 s on 16 vCPUs (AMD EPYC).", "r²SCAN relaxation, 2 runs (6 atoms, 7×7×7 k-mesh, spin-polarised, 4 steps): 18 to 25 s each on 4 vCPUs.", "r²SCAN single point with band energies (6 atoms, 7×7×7 k-mesh, bands at 72 k-points): 21 s on 4 vCPUs (Intel Xeon).", "r²SCAN single point with density of states (6 atoms, 6×6×6 k-mesh, 12×12×12 k-mesh for the density of states): 17 s on 4 vCPUs (Intel Xeon).", "r²SCAN+SOC single point with density of states (6 atoms, 6×6×6 k-mesh, 12×12×12 k-mesh for the density of states): 10 s on 16 vCPUs (AMD EPYC).", "Together these used 20 vCPU-minutes."]}}